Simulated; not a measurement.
{"formula": "TiNbO4", "space_group": "Cmmm", "property": "a calculation that gave no result", "of": {"calculation": "the spins' linear response", "settings": {"transition": "Curie", "functional": "r2SCAN"}}, "method": {"name": "the spins' linear response, for the crystal as relaxed in r²SCAN+U (U = 1.4 eV on Ti)", "program": "dft"}, "notes": ["The remaining notes are on the crystal's structure and ground state.", "r²SCAN+U can choose the wrong magnetic order, or give one to a crystal that really has none.", "A U can give moments to a compound with one d electron that really has none, as it does the metal SrVO₃, and VO₂, whose ions really pair."], "caution": "The crystal's structure or ground state is in some doubt; see the notes after the results.", "structure": {"cell": {"a": 6.586, "b": 6.742, "c": 3.044}, "sites": [["Ti", "2a", 0, 0, 0], ["Nb", "2c", 0.5, 0, 0.5], ["O", "4h", 0.1956, 0, 0.5], ["O", "4i", 0, 0.3031, 0]], "relaxed_in": "r²SCAN+U (U = 1.4 eV on Ti)", "starting_structure": "a calculated one from the Materials Project"}, "ground_state": {"method": "r²SCAN+U", "program": "dft", "energy_above_hull_meV_per_atom": 22, "magnetic_order": "ferromagnetic"}, "notes_on_the_results": {"notes": ["The calculation in r²SCAN gave no ordering temperature. The response leaves out the U with which the crystal was relaxed. The response couldn't be completed, as happens where a moment dies on the finer mesh or the state is unstable, so there are no values.", "The remaining notes are on the crystal's structure and ground state.", "The crystal lies 22 meV per atom above another structure of this formula, one from Alexandria in space group C2/m.", "The crystal comes out as a metal with its U, which suits insulators: a U favours moments, and an order of charges or orbitals that would open a gap can be missed."]}, "run_times": {"this_calculation": ["r²SCAN single point (6 atoms, 192 k-points, spin-polarised, light settings): 9 s on 4 vCPUs (AMD EPYC).", "r²SCAN single point with exchange couplings, stopped by an error (6 atoms, 1,458 k-points, spin-polarised): 95 s on 16 vCPUs (AMD EPYC).", "Together these used 26 vCPU-minutes."]}}